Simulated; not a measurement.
{"formula": "Ca3Pd2Ge4", "space_group": "C2/m", "property": "plasma frequency and Fermi velocity", "method": {"name": "r²SCAN", "program": "The DFT code and BoltzTraP2 26.3.1", "known_error": "In our tests on 28 metals, its plasma frequencies missed the measured ones by 13% in the median and were mostly too high, most of all in the magnets Fe and FeSn, at 1.7 and 2.6 times the measured."}, "notes": ["BoltzTraP2 interpolated the bands from 853 irreducible k-points. The sums over the Fermi surface are at 300 K, without spin–orbit coupling. The plasma frequency is Drude's, unscreened. All electrons are taken to have one mean free path λ, which isn't calculated. Correlations that make electrons heavier are left out."], "structure": {"cell": {"a": 10.608, "b": 4.395, "c": 8.462, "beta": 106.27}, "sites": [["Ca", "2a", 0, 0, 0], ["Ca", "4i", 0.3743, 0, 0.3073], ["Pd", "4i", 0.3277, 0, 0.6615], ["Ge", "4i", 0.1, 0, 0.4208], ["Ge", "4i", 0.2809, 0, 0.9326]], "relaxed_in": "r²SCAN", "starting_structure": "a calculated one from the Alexandria database"}, "values": {"plasma_frequency_eV": 3.34, "rms_fermi_velocity_1e5_m_per_s": 4.61, "resistivity_times_mean_free_path_1e-16_ohm_m2": 22.3, "lowest_plasma_frequency_eV": 2.38, "highest_plasma_frequency_eV": 4.27, "resistivity_times_mean_free_path_along_best_axis_1e-16_ohm_m2": 15.0, "resistivity_times_mean_free_path_along_worst_axis_1e-16_ohm_m2": 35.5}, "ground_state": {"method": "r²SCAN", "program": "dft", "energy_above_hull_meV_per_atom": 48, "magnetic_order": "none"}, "notes_on_the_results": {"notes": ["The plasma frequency is 4.27 eV along b, 3.09 at 4° from a and 2.38 at 4° from the normal to the ab plane, with a root mean square of 3.34. On their own k-mesh, these sums have 0.42 states per eV and atom at the Fermi level.", "The resistivity times λ is 15.0 × 10⁻¹⁶ Ω m² along b, 25.4 at 7° from the normal to the bc plane and 35.5 at 7° from c, with a harmonic mean of 22.3."]}, "run_times": {"this_property": ["r²SCAN single point with band energies, 5 runs (9 atoms, 240 k-points): from 11 s (bands at 128 k-points) to 24 s (bands at 853 k-points) on 16 vCPUs (AMD EPYC), summing to 94 s.", "BoltzTraP2, band interpolation and Boltzmann transport, 3 runs (9 atoms, 5 bands): from 5 s (128 irreducible k-points) to 8 s (853 irreducible k-points) on 4 vCPUs (AMD EPYC), summing to 18 s.", "Together these used 26 vCPU-minutes."]}}